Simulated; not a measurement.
{"reaction": "Zn(dmamp)2 → Zn(dmamp) + dmamp", "what": "Loss of dmamp from bis(1-dimethylamino-2-methyl-2-propoxo)zinc as a radical, in the gas", "ligands": {"dmamp": "1-dimethylamino-2-methyl-2-propoxo"}, "about": "Each species is calculated as one uncharged molecule in vacuum, in its lowest form found, whatever its form in a real solid, liquid or vapour. Molecules are chosen to fill series, and some have never been made.", "series": ["Loss of dmamp from M(dmamp)2 as a radical, in the gas", "Loss of X from ZnX2 as a radical, in the gas"], "method": {"program": "The DFT code, in Gaussian basis sets, with all electrons and scalar relativity (X2C).", "structures": "Shapes, conformers and spins were searched with the learned potential OrbMol-v2. The lowest few of each spin were then relaxed in PBE0-D3(BJ), which also gave the harmonic vibrations. That used x2c-TZVPPall on C and H, and the energies' basis on other atoms.", "energies": "Single points on those structures, each with a search for lower electronic states, in x2c-TZVPPall (quadruple zeta from K on) with added diffuse functions, and with no counterpoise correction. Open shells are unrestricted, and so is a singlet where that lowers it. Each species has the spin that is lowest in ωB97M-V, which is the main method. ωB97M(2) is a double hybrid.", "thermal_terms": "An ideal gas at 1 bar, of rigid rotors with PBE0-D3(BJ)'s unscaled harmonic vibrations. The entropy of modes under about 100 cm⁻¹ is damped by Grimme's formula. Only one conformer counts, so entropies and free energies of floppy molecules are rough. All the methods share these terms, and the spin–orbit shift.", "charges_and_bond_orders": "Intrinsic charges and spin populations come from the DFT code's own form of intrinsic atomic orbitals, and bond orders are Wiberg–Mayer indices in similar orbitals.", "spin_orbit_coupling": "Only degenerate radicals' first-order lowering is counted, from their PBE0 orbitals, or for a free atom from the DFT code's built-in PBE atom."}, "check_against_measurements": "This reaction counts as unchecked, as the check had too few cases like it. On 36 measured main-group bond enthalpies (nearly all to H, halogens or alkyls, and none of them to Ga or In), ωB97M-V is off by a mean of 10 kJ/mol (3.1%), and passes the marks that were set beforehand.", "check_of_the_search": "Of 139 random reactions that were searched again, with 2.5 times the effort and other random starts, 0 of 263 species and 2 of 32 saddles came out over 4 kJ/mol lower. The largest fall in a barrier was 41 kJ/mol (13%). The reaction enthalpies moved by a mean of 0.1 kJ/mol (0.04%). That leaves out 1 whose repeat hadn't ended.", "products_less_reactants": {"enthalpy_at_298_K_kJ_per_mol": {"ωB97M-V": 420.8, "PBE0-D3(BJ)": 388.7, "r²SCAN-D4": 376.5, "ωB97M(2)": 428.7}, "agreement": "The 4 values agree on its sign. They span 52 kJ/mol, or 12% of ωB97M-V's.", "its_parts_kJ_per_mol": {"ωB97M-V electronic energy": 431.8, "spin–orbit shift": 0.0, "PBE0-D3(BJ) zero-point energy": -12.3, "heating to 298 K": 1.4}, "PBE0-D3(BJ)_entropy_at_298_K_J_per_mol_K": 232, "ωB97M-V_Gibbs_energy_at_1_bar_kJ_per_mol": {"298 K": 352, "500 K": 302, "700 K": 254}, "D3(BJ)_dispersion's_part_of_PBE0's_value_kJ_per_mol": 26.1}, "the_broken_bond_in_PBE0-D3(BJ)": {"ligand": "dmamp", "binds": "by 2 of its 2 possible donor atoms", "distances_Å": {"Zn–O": 1.862, "Zn–N": 2.185}, "sum_of_those_bonds'_orders": 0.49, "ligand's_intrinsic_charge_e": -0.72, "ligand's_Bader_charge_e": -0.62, "electronic_energy_to_part_the_unrelaxed_fragments_kJ_per_mol": 438, "their_relaxation_afterwards_kJ_per_mol": {"the rest": -2, "the ligand": -37}}, "ceilings_on_the_rate": {"method": "A rough ceiling, as no path was searched: the equilibrium constant, times the rate at which the two products would rejoin if every collision of hard spheres 5 Å across did so, and at most kT/h. A barrier to rejoining, a change of spin or the need to line up makes the real rate lower, perhaps by powers of ten. It's the forward rate alone, in the high-pressure limit, so a small molecule at a reactor's pressure can be far slower, and a surface far faster. The rates aren't checked against measurements, and an error of 10 kJ/mol changes one 8-fold at 300 °C. The methods share their entropies, whose error can be tenfold too, and isn't in the spread.", "200 °C": {"log10_of_the_rate_per_s": {"ωB97M-V": -24.5, "PBE0-D3(BJ)": -20.9, "r²SCAN-D4": -19.6, "ωB97M(2)": -25.3}, "spread_across_methods_in_powers_of_ten": 5.8, "in_ωB97M-V": {"set_by": "the products' parting", "ΔH_kJ_per_mol": 420, "log10_of_the_prefactor_of_exp(−ΔH/RT)_per_s": 21.9}}, "300 °C": {"log10_of_the_rate_per_s": {"ωB97M-V": -16.3, "PBE0-D3(BJ)": -13.4, "r²SCAN-D4": -12.3, "ωB97M(2)": -17.0}, "spread_across_methods_in_powers_of_ten": 4.8, "in_ωB97M-V": {"set_by": "the products' parting", "ΔH_kJ_per_mol": 419, "log10_of_the_prefactor_of_exp(−ΔH/RT)_per_s": 21.8}}, "400 °C": {"log10_of_the_rate_per_s": {"ωB97M-V": -10.6, "PBE0-D3(BJ)": -8.1, "r²SCAN-D4": -7.2, "ωB97M(2)": -11.2}, "spread_across_methods_in_powers_of_ten": 4.0, "in_ωB97M-V": {"set_by": "the products' parting", "ΔH_kJ_per_mol": 417, "log10_of_the_prefactor_of_exp(−ΔH/RT)_per_s": 21.8}}}, "species": [{"species": "Zn(dmamp)2", "name": "bis(1-dimethylamino-2-methyl-2-propoxo)zinc", "formula": "C12H28N2O2Zn", "spin": "singlet", "starts_relaxed": {"by the learned potential": 32, "by DFT, until clearly higher": 2}, "in_PBE0-D3(BJ)": {"bonds_to_the_centre": [{"ligand": "dmamp", "count": 2, "binds": "by 2 of its 2 possible donor atoms", "distances_Å": {"Zn–O": 1.862, "Zn–N": 2.185}, "sum_of_those_bonds'_orders": 0.49, "ligand's_intrinsic_charge_e": -0.72}], "angles_degrees": {"N–Zn–N": [128], "N–Zn–O": [87, 104], "O–Zn–O": [156]}, "centre's_charge_e": {"intrinsic": 1.44, "Bader": 1.23}, "dipole_moment_D": 3.3, "highest_filled_level_eV": -6.11, "orbital_gap_eV": 5.77, "zero_point_energy_kJ_per_mol": 1050.3, "entropy_at_298_K_J_per_mol_K": 618, "strongest_harmonic_infrared_bands_[cm⁻¹,km/mol]": [[1237, 134], [2999, 220], [3016, 126], [3038, 125], [3115, 126]], "atoms_Å": "Zn 0.000 0.000 0.000; O 1.411 1.153 -0.383; C 2.496 0.477 -0.921; C 2.271 0.217 -2.414; C 3.750 1.330 -0.756; C 2.735 -0.833 -0.126; N 1.500 -1.582 0.139; C 1.213 -2.602 -0.867; C 1.507 -2.202 1.456; H 3.066 -0.386 -2.861; H 2.228 1.174 -2.934; H 1.314 -0.281 -2.587; H 3.900 1.571 0.298; H 4.644 0.824 -1.133; H 3.627 2.265 -1.304; H 3.142 -0.533 0.842; H 3.479 -1.476 -0.615; H 1.263 -2.175 -1.864; H 0.205 -2.985 -0.711; H 1.936 -3.427 -0.803; H 1.682 -1.448 2.223; H 2.288 -2.970 1.539; H 0.539 -2.672 1.638; O -1.587 -0.913 -0.338; C -2.693 -0.211 0.117; C -3.868 -1.171 0.273; C -3.079 0.879 -0.888; C -2.394 0.368 1.525; N -1.071 0.997 1.622; C -0.440 0.751 2.911; C -1.092 2.435 1.368; H -4.115 -1.602 -0.698; H -3.594 -1.986 0.946; H -4.757 -0.672 0.667; H -3.390 0.403 -1.819; H -2.224 1.514 -1.128; H -3.897 1.511 -0.530; H -2.397 -0.481 2.211; H -3.177 1.064 1.853; H -0.381 -0.320 3.099; H -1.001 1.219 3.732; H 0.570 1.164 2.903; H -1.612 2.648 0.438; H -1.600 2.968 2.182; H -0.068 2.797 1.275"}}, {"species": "Zn(dmamp)", "name": "(1-dimethylamino-2-methyl-2-propoxo)zinc", "formula": "C6H14NOZn", "spin": "doublet", "⟨S²⟩_in_ωB97M-V": 0.752, "starts_relaxed": {"by the learned potential": 24, "by DFT, until clearly higher": 1}, "in_PBE0-D3(BJ)": {"bonds_to_the_centre": [{"ligand": "dmamp", "count": 1, "binds": "by 2 of its 2 possible donor atoms", "distances_Å": {"Zn–O": 1.865, "Zn–N": 2.244}, "sum_of_those_bonds'_orders": 0.52, "ligand's_intrinsic_charge_e": -0.79}], "angles_degrees": {"N–Zn–O": [86]}, "centre's_charge_e": {"intrinsic": 0.79, "Bader": 0.59}, "centre's_intrinsic_spin_population": 0.76, "dipole_moment_D": 4.32, "highest_filled_level_eV": -4.92, "orbital_gap_eV": 2.95, "zero_point_energy_kJ_per_mol": 523.9, "entropy_at_298_K_J_per_mol_K": 439, "strongest_harmonic_infrared_bands_[cm⁻¹,km/mol]": [[3004, 89], [3017, 56], [3040, 57], [3117, 76], [3140, 41]], "atoms_Å": "Zn 0.000 0.000 0.000; O -0.031 1.087 1.515; C 0.621 2.301 1.337; C -0.327 3.321 0.700; C 1.061 2.829 2.701; C 1.911 2.090 0.508; N 1.721 1.264 -0.692; C 1.432 2.053 -1.884; C 2.877 0.412 -0.945; H -0.764 2.931 -0.222; H -1.155 3.506 1.386; H 0.164 4.273 0.483; H 1.605 3.774 2.617; H 1.698 2.095 3.196; H 0.181 2.989 3.325; H 2.377 3.047 0.241; H 2.604 1.553 1.158; H 2.296 2.672 -2.162; H 1.196 1.388 -2.715; H 0.583 2.708 -1.713; H 2.683 -0.218 -1.814; H 3.779 1.008 -1.138; H 3.061 -0.231 -0.085"}}, {"species": "dmamp", "name": "1-dimethylamino-2-methyl-2-propoxyl radical", "formula": "C6H14NO", "smiles": "CN(C)CC(C)(C)[O]", "spin": "doublet", "⟨S²⟩_in_ωB97M-V": 0.758}], "run_times": ["search over shapes, conformers and spins, with the learned potential OrbMol-v2, 3 runs (22 to 45 atoms): 68 to 439 s each on 4 vCPUs (AMD EPYC).", "PBE0-D3(BJ) relaxations and vibrations, in the DFT code (45 atoms): 806 s on 16 vCPUs (AMD EPYC).", "single points in four functionals, with PBE0's charges and bond orders, in the DFT code (45 atoms): 495 s on 16 vCPUs (AMD EPYC).", "PBE0-D3(BJ) relaxations and vibrations, in the DFT code, 2 runs (22 to 23 atoms): 129 to 368 s each on 8 vCPUs (AMD EPYC).", "single points in four functionals, with PBE0's charges and bond orders, in the DFT code, 2 runs (22 to 23 atoms): 93 to 174 s each on 8 vCPUs (AMD EPYC).", "PBE0-D3(BJ) single points of the two unrelaxed fragments, in the DFT code (22 atoms): 21 s on 16 vCPUs (AMD EPYC)."]}